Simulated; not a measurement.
{"fragment": "RhO(EtCp)", "formula": "RhC7H9O", "abbreviations": {"EtCp": "ethylcyclopentadienyl, C7H9"}, "face": "Rh(100)", "about": "Part of a network of reactions for the thermal atomic layer deposition of Rh on itself. The slab was cut from the crystal at rev-vdW-DF2's lattice (a = 3.811 Å), and is 7.6 Å thick, with its lowest 60% of atoms held. In rev-vdW-DF2 its surface energy is 14% above that of the lowest face that was tried, (111). In rev-vdW-DF2's tests of this slab with Cl, CO and an adatom, a finer k-mesh than the energies' moved an energy of adsorption by up to 0.01 eV (0.6%), a wider cell (where the site was the same) by 0.007 eV (0.4%), and more held layers by 0.02 eV (1.1%), where the percentages are of those energies' mean size.", "method": "Plane-wave PAW DFT. rev-vdW-DF2 made the structures and vibrations, from starts that learned potentials proposed, and r²SCAN+rVV10, optB88-vdW and RPBE are single points on those structures. optB88-vdW is close kin to rev-vdW-DF2, so their agreement shows little, and RPBE has no dispersion, so it binds large fragments too weakly. A star marks what is adsorbed. Each fragment is alone in its cell on a clean face, where a film that grows is crowded and rough. Energies are electronic, with no zero-point energy unless they say so. The slab is Rh80, with its lowest 48 atoms held, in a cell of 1.16 nm² by 25 Å, with a dipole correction. Its k-mesh is 2×2 shifted for structures and 3×3 for energies, which are extrapolated from a Gaussian smearing of 0.2 eV. Each energy had a search for lower electronic states. rev-vdW-DF2's also tested for a magnet, and the other methods have spin only where it found one. Free molecules and solids were relaxed in rev-vdW-DF2 too, in cells and meshes of their own, and each method has one cutoff for them and the slab. Atoms count as bonded within 1.22 times the sum of their covalent radii plus 0.1 Å, and hollows of different stacking aren't told apart. Wavenumbers are with the slab held still, so by the reduced mass the stretch of a bond to one of its atoms is too low, by up to about half where that atom is much the lighter.", "search": "The learned potential PET-MAD relaxed 112 starts, which were made by docking it at random sites. It then tried 96 changes to the lowest. Another learned potential relaxed 144 more starts. DFT relaxed 7 of the proposed structures. Its state came from none of those searches' starts, but from a second search or a saddle's descent.", "known_errors": ["Against 9 binding energies of H, O and small molecules on Ru, Rh and Ir, derived from measurements, the mean absolute error was 0.33 eV (29% of the mean size) in rev-vdW-DF2, 0.49 (43%) in r²SCAN+rVV10, 0.33 (29%) in optB88-vdW and 0.29 (25%) in RPBE. In rev-vdW-DF2, all of them were too strong. RPBE's error is mostly that of NH₃ and two alkanes, which it binds too weakly or not at all. In rev-vdW-DF2, 7 differences between them of over 0.2 eV (0.61 on average) were 25% off, and 100% had the right sign. So rev-vdW-DF2 missed our pass mark (0.2 eV and 25%, with differences under 50% off and 85% right in sign). Trends between faces are barely tested. No measured case had a halogen, a precursor or a large ligand, or was on Mo or a compound.", "In all 26 whole reactions that were checked against tabulated enthalpies (of metal halides, carbonyls and RuO₄), all four methods put the way from the gaseous precursor to the film too far uphill, by a mean 1.6 to 1.9 eV a molecule (47% to 57% of the mean size). Their spread doesn't show this error, and how it's shared among the steps is unknown.", "A random 75 early fragments were searched again, about three times as hard and from another seed. In rev-vdW-DF2 that found a state over 0.1 eV lower (3% of a mean formation energy) in 6 of them, by at most 0.8 eV. The larger ones among them had had about 50 to 65 starts on PET-MAD, where later ones have 112."], "first_starts_that_became_something_else_on_PET-MAD": {"RhO(cyclo[C(CH2CH3)CHCCHCH])* + H*": 2, "RhO(cyclo[C(CH2CH3)CCHCHCH])* + H*": 1, "RhO(cyclo[C(CH2CH3)CCCHCH])* + 2 H*": 1}, "formation_energy_eV": {"reaction": "Rh(solid) + 7 CH4(g) + H2O(g) → RhO(EtCp)* + 10.5 H2(g)", "rev-vdW-DF2": 5.63, "r²SCAN+rVV10": 6.15, "optB88-vdW": 5.6, "RPBE": 8.6, "range": "3.00 eV, 46% of their mean size (0.55 eV without RPBE)", "signs": "agree"}, "in_rev-vdW-DF2": {"bonded": "Rh to 4 Rh; C to 1 Rh (×5); O to 1 Rh", "bonds_to_the_slab_Å": {"Rh1–Rh(s)": [2.58, 2.65, 2.66, 2.72], "C9–Rh(s)": [2.37], "C10–Rh(s)": [2.22], "C12–Rh(s)": [2.12], "C14–Rh(s)": [2.09], "C16–Rh(s)": [2.14], "O18–Rh(s)": [1.9]}, "own_bonds_Å": {"C2–C6": 1.52, "C6–C9": 1.52, "C9–C10": 1.45, "C10–C12": 1.47, "C12–C14": 1.49, "Rh1–H15": 1.95, "C14–H15": 1.15, "C9–C16": 1.46, "C14–C16": 1.49, "Rh1–O18": 1.85}, "bader_charge_e": -0.6, "bader_charges_e": {"Rh1": 0.34, "C2": 0.02, "C6": 0.06, "C9": -0.07, "C10": -0.1, "C12": -0.09, "C14": -0.12, "C16": -0.09, "O18": -0.71}, "work_function_eV": {"clean": 5.37, "with_it": 4.47}, "d_band_centre_of_the_bonded_atoms_when_clean_eV": -1.69, "largest_move_of_a_slab_atom_Å": 0.14, "wavenumbers_cm-1": "49 80 90 104 109 125 138 151 156 223 242 292 373 403 415 471 559 581 589 603 722 742 761 792 822 844 879 906 959 980 1014 1039 1073 1112 1145 1182 1223 1252 1269 1310 1343 1359 1382 1397 1428 2425 2719 2822 2900 2970 3024 3030 3053 3075", "poses_and_their_eV_above_it_on_the_structures_mesh": [["Rh to 4 Rh; C to 1 Rh (×5); O to 1 Rh", 0.0], ["Rh to 4 Rh; C to 1 Rh (×4); O to 2 Rh", 0.13], ["Rh to 4 Rh; O to 2 Rh", 0.22], ["Rh to 4 Rh; C to 1 Rh (×4); O to 1 Rh", 0.36], ["Rh to 4 Rh; C to 2 Rh; H to 1 Rh; C to 1 Rh; O to 2 Rh", 0.54]], "structure_Å": "Rh1 0.00 0.00 1.83; C2 6.12 -1.73 3.14; H3 6.37 -1.23 2.17; H4 5.58 -0.98 3.74; H5 7.07 -1.96 3.63; C6 5.30 -2.99 2.92; H7 5.06 -3.44 3.90; H8 5.91 -3.75 2.39; C9 3.98 -2.81 2.19; C10 2.99 -3.86 2.12; H11 3.15 -4.85 2.56; C12 1.65 -3.28 2.02; H13 0.80 -3.72 2.55; C14 1.82 -1.80 1.99; H15 1.19 -1.23 2.76; C16 3.28 -1.53 2.06; H17 3.64 -0.63 2.57; O18 -1.30 1.30 1.99; Rh(s) -1.43 -1.31 0.03; Rh(s) -1.48 1.50 0.11; Rh(s) 1.30 -1.29 0.02; Rh(s) 1.32 1.45 0.03; Rh(s) 3.98 -3.96 0.13; Rh(s) 1.27 -3.95 0.03; Rh(s) 3.96 -1.24 0.06"}, "notes_on_the_results": {"doubts": ["It is 0.13 eV higher in rev-vdW-DF2 in the lowest pose found with no bond past the usual limit."]}, "run_times": ["a search for a fragment's poses with the learned potential PET-MAD (98 atoms): 851 s on 16 vCPUs (AMD EPYC).", "relaxations with a learned potential, and not DFT (98 atoms): 23 s on one shared H100.", "rev-vdW-DF2 relaxation of a slab, 8 runs (80 to 98 atoms): 67 to 1,138 s each on 16 vCPUs (AMD EPYC, Intel Xeon).", "rev-vdW-DF2 single point on a slab, with a search for lower electronic states, 3 runs (80 to 98 atoms): 36 to 509 s each on 16 vCPUs (AMD EPYC).", "r²SCAN+rVV10 single point on a slab, with a search for lower electronic states, 2 runs (80 to 98 atoms): 157 to 268 s each on 16 vCPUs (AMD EPYC).", "optB88-vdW single point on a slab, with a search for lower electronic states, 2 runs (80 to 98 atoms): 64 to 129 s each on 16 vCPUs (AMD EPYC, Intel Xeon).", "RPBE single point on a slab, with a search for lower electronic states, 2 runs (80 to 98 atoms): 115 to 153 s each on 16 vCPUs (Intel Xeon).", "rev-vdW-DF2 force constants of an adsorbate by finite differences in the DFT code, 3 runs (98 atoms): 1,000 to 1,753 s each on 16 vCPUs (Intel Xeon)."]}